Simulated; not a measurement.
{"formula": "NaInSnSe4", "space_group": "I-4", "property": "spin–orbit splittings at the band edges", "method": {"name": "r²SCAN with spin–orbit coupling", "program": "dft", "known_error": "In our tests on 11 semiconductors with no atom heavier than tellurium, r²SCAN's split-off energies were typically 5% under the measured ones (in Carrier and Wei, arXiv:cond-mat/0403409), while its gaps are usually too narrow, and its spin splittings have had only one test against measurement (Sakano et al., arXiv:1205.3005)."}, "notes": ["The bands, and so the gap, were made self-consistent with spin–orbit coupling, with no atom moved.", "Coordinates of k are in the reciprocal axes of the conventional cell.", "The remaining notes are on the crystal's structure and ground state.", "The gap in r²SCAN+rVV10 is typically 20 to 30% too narrow, by our tests."], "values": {"r²SCAN_gap_without_the_coupling_eV": 1.99, "r²SCAN_gap_with_the_coupling_eV": 1.92, "valence_top_at": "near k = (0.02, 0.06, 0)", "conduction_bottom_at": "Γ", "valence_split_off_energy_eV": 0.36, "valence_spin_splitting_meV": 36, "valence_spin_splitting_coefficient_α_eV_Å": 0.27, "conduction_spin_splitting_meV": 0, "conduction_spin_splitting_coefficient_α_eV_Å": "under 0.05"}, "structure": {"cell": {"a": 6.668, "c": 9.655}, "sites": [["Na", "2a", 0, 0, 0], ["In", "2b", 0, 0, 0.5], ["Sn", "2c", 0, 0.5, 0.25], ["Se", "8g", 0.2277, 0.2366, 0.3571]], "relaxed_in": "r²SCAN+rVV10", "starting_structure": "a calculated one, made by putting other elements into a structure from the Materials Project or the Crystallography Open Database and relaxing it with the learned potential PET-OMat"}, "ground_state": {"method": "r²SCAN+rVV10", "program": "dft", "energy_above_hull_meV_per_atom": 51, "magnetic_order": "none"}, "notes_on_the_results": {"notes": ["Without the coupling, the valence edge at Γ has three levels within 254 meV. With it, the second pair of levels there lies 195 meV lower than the first, and the third 506 meV lower. That fits one threefold level which the crystal field has split, with a split-off energy of 364 meV, though the levels' orbitals weren't examined.", "Without the coupling, the conduction edge isn't a threefold level that lies clear of the other bands, so it gets no split-off energy.", "Spins at the valence edge: the band's two branches lie 36 meV apart. The edge lies 0.062 Å⁻¹ from Γ, where time reversal makes them meet, and 8.0 meV higher than the band there. Near Γ they part by 2αk, with a linear coefficient α of 0.27 eV Å across [0 0 1] and next to nothing along it. The spins turn the opposite way to k as k goes round the point, in Dresselhaus's pattern. Their component along any one axis makes up at most 50% of their squared length, with each direction of k weighted by its splitting squared. Rashba's pattern makes up 0% of the spins' squared length, with the same weights.", "Spins at the conduction edge: the band's two branches lie within 1 meV of each other. Near Γ they have no splitting that is linear in k, or one with a coefficient under 0.05 eV Å. The fit gives about 0.036, which is too small to be resolved here."]}, "run_times": {"this_property": ["r²SCAN single point, 2 runs (7 atoms): 12 s (4×4×4 k-mesh) and 20 s (200 k-points) on 4 vCPUs (Intel Xeon).", "r²SCAN single point with band energies, 2 runs (7 atoms, 4×4×4 k-mesh): 10 s (bands at 3 k-points) and 17 s (bands at 41 k-points) on 4 vCPUs (Intel Xeon).", "r²SCAN+SOC single point with band energies (7 atoms, 4×4×4 k-mesh, with a search for the band edges over many further k-points): 30 s on 16 vCPUs (Intel Xeon).", "Together these used 12 vCPU-minutes."]}}